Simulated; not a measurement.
{"formula": "Fe", "space_group": "Im-3m", "property": "the thermal expansion, the Grüneisen parameter, and the volume and bulk modulus when warm", "method": {"name": "quasi-harmonic phonons, starting from the crystal as relaxed in r²SCAN", "program": "The DFT code; the learned potential PET-OMat", "settings": {"functional": "PBEsol", "axes": false}, "run_in": "PBEsol", "by_quantity": ["bulk modulus: PBEsol, Reuss's bound at 300 K, on the crystal relaxed again in that", "Grüneisen parameter, linear thermal expansion: PBEsol, quasi-harmonic to first order, at 300 K, on the crystal relaxed again in that; relaxed again to a volume 8% smaller than its ground state's", "heat capacity: PBEsol, quasi-harmonic to first order, at constant pressure, with the electrons' part, if any, at 300 K, on the crystal relaxed again in that; relaxed again to a volume 8% smaller than its ground state's", "mean linear thermal expansion: PBEsol, quasi-harmonic to first order, on the crystal relaxed again in that; relaxed again to a volume 8% smaller than its ground state's"], "in_general": "Phonons at a few wavevectors are calculated with the crystal pulled and pushed, after relaxing it in the chosen functional. Grüneisen's relation gives the expansion, at the volume of 0 K. Further anharmonicity and magnetic disorder are left out. For 50 simple crystals at 300 K, PBEsol and r²SCAN were typically 5–10% off measurement, and one time in ten a quarter off (Adachi, 2009; Corruccini and Gniewek, 1961; others). The DFT code gives the forces and stresses. Our own scripts take the compliance and the phonons by finite differences, and sum over the modes. Learned potentials, on structures that they relaxed, usually guide the choice of wavevectors and swelling.", "caveats": ["Learned potentials only chose its wavevectors and screened its stability.", "This first-order formula was chosen here over the full quasi-harmonic one because it matched measured expansions better, and this crystal may have been among those compared."]}, "caution": "Some of these results are doubtful; see the notes after them.", "structure": {"cell": {"a": 2.866}, "sites": [["Fe", "2a", 0, 0, 0]], "relaxed_in": "r²SCAN", "starting_structure": "a measured one from the Crystallography Open Database"}, "values": {"mean_linear_thermal_expansion_at_300_K_by_PBEsol_in_10⁻⁶/K": "8.2 (relaxed again to a volume 8% smaller than its ground state's)", "mean_linear_thermal_expansion_from_300_to_1000_K_by_PBEsol_in_10⁻⁶/K": "8.9 (relaxed again to a volume 8% smaller than its ground state's)", "mean_Grüneisen_parameter_at_300_K_by_PBEsol": "1.54 (relaxed again to a volume 8% smaller than its ground state's)", "thermal_pressure_coefficient_at_300_K_by_PBEsol_in_MPa/K": "5.4 (relaxed again to a volume 8% smaller than its ground state's)", "Reuss_bulk_modulus_at_300_K_by_PBEsol_in_GPa": "216.0 (and 224.5 at 0 K without vibrations)", "heat_capacity_at_constant_pressure_at_300_K_by_PBEsol_in_J/(K·mol_of_atoms)": "23.2 (relaxed again to a volume 8% smaller than its ground state's)", "volume_at_300_K_with_vibrations_by_PBEsol_in_Å³_per_atom": "10.92 (and 10.82 without them)", "mean_linear_thermal_expansion_at_300_K_in_the_full_quasi-harmonic_approximation_by_PBEsol_in_10⁻⁶/K": 8.5, "share_of_the_positive_part_of_the_expansion_at_300_K_that_modes_with_a_negative_Grüneisen_parameter_cancel_by_PBEsol_in_%": 0}, "notes_on_the_results": {"notes": ["Thermal expansion, quasi-harmonic to first order, in the DFT code with PBEsol, after relaxing the crystal again in that method, to 10.82 Å³ per atom (8% less than in r²SCAN). Its largest moment there is 2.12 μB, where r²SCAN gave 2.81. The phonons are frozen waves at 15 special wavevectors, in supercells of up to 8 atoms, with the crystal pulled and pushed by up to 0.8%. As a check, a set that samples the zone more coarsely (8 special wavevectors, in supercells of up to 6 atoms) gives a mean coefficient of 8.1 × 10⁻⁶/K and a mean Grüneisen parameter of 1.53. Both sets were chosen by the learned potential PET-OMat, which gives 13.3 × 10⁻⁶/K for the mean coefficient, on a structure that the potential relaxed and DFT didn't.", "Structure in PBEsol: {\"group\": \"Im-3m\", \"cell\": {\"a\": 2.787}, \"sites\": [[\"Fe\", \"2a\", 0, 0, 0]]} Neighbours: Fe has 14 Fe (8 at 2.41 and 6 at 2.79 Å).", "At 300 K the mean linear coefficient is 8.2 × 10⁻⁶/K. The mean coefficient is 3.8 at 100 K, 7.1 at 200 K, 8.6 at 400 K, 8.8 at 500 K, 9.0 at 700 K, 9.2 at 1000 K and 9.3 at 1300 K, and averages 8.9 from 300 to 1000 K. The modes and the stiffness are kept as at 0 K, so a real crystal's coefficient usually rises further when hot.", "At 300 K the coefficient is the mean Grüneisen parameter, 1.54, times the heat capacity, 3.50 J/(K cm³), over three times the bulk modulus, 220.1 GPa by Reuss's bound, all at the volume that zero-point motion gives at 0 K. The first two multiply to the thermal pressure coefficient, by which the pressure rises at fixed volume: 5.40 MPa/K. The full quasi-harmonic approximation, which lets the crystal soften as it swells and here, as a simplification, takes each frequency as a straight line in the strain, gives 8.5 × 10⁻⁶/K, which is no surer.", "The lowest third of the modes, at 173 cm⁻¹ on average, have a Grüneisen parameter of 1.46, and add 2.7 × 10⁻⁶/K to the mean coefficient. For the middle third (239 cm⁻¹) those are 1.52 and 2.6, and for the highest (302 cm⁻¹) 1.77 and 2.9. In the coarser set of wavevectors the parameters differ from these by up to 0.07, and the frequencies by up to 1%. No mode at these wavevectors has a negative Grüneisen parameter.", "Zero-point motion changes the static crystal's volume by +0.48%, and warming to 300 K by a further +0.44%, which makes 10.92 Å³ per atom. That takes the bulk modulus from the static crystal's 224.5 GPa to 216.0. The heat capacity at 300 K is 23.0 J/(K·mol of atoms) at constant volume, and 23.2 at constant pressure. Of each, 0.7 is the electrons'.", "The calculated modes' frequencies follow, in cm⁻¹ at the volume of 0 K, with each one's Grüneisen parameter under an even pressure in brackets. At q = (1/8, 1/8, 0), which stands for 3.1% of the zone: 63 (1.22), 82 (1.87), 132 (2.40). At q = (3/8, 3/8, 0), which stands for 3.1% of the zone: 170 (1.02), 208 (1.41), 314 (1.83). At q = (1/4, 1/8, 1/8), which stands for 6.2% of the zone: 119 (1.29), 135 (1.67), 210 (2.19). At q = (3/8, 1/4, 1/8), which stands for 12.5% of the zone: 168 (1.14), 197 (1.52), 285 (1.78). At q = (1/2, 3/8, 1/8), which stands for 12.5% of the zone: 196 (1.16), 232 (1.41), 321 (2.01). At q = (5/8, 3/8, 1/4), which stands for 6.2% of the zone: 215 (1.33), 270 (1.76), 306 (1.95). At q = (3/8, 1/8, 0), which stands for 6.2% of the zone: 162 (1.53), 174 (1.68), 248 (2.00). At q = (5/8, 3/8, 0), which stands for 3.1% of the zone: 214 (1.36), 232 (1.08), 329 (1.96). At q = (1/2, 1/8, 1/8), which stands for 6.2% of the zone: 201 (1.39), 222 (1.62), 293 (1.80). At q = (5/8, 1/4, 1/8), which stands for 12.5% of the zone: 226 (1.39), 258 (1.50), 316 (1.82). At q = (3/8, 3/8, 1/4), which stands for 6.2% of the zone: 204 (1.42), 227 (1.56), 300 (1.96). At q = (1/2, 3/8, 3/8), which stands for 6.2% of the zone: 229 (1.58), 258 (1.83), 294 (1.97). At q = (5/8, 1/8, 0), which stands for 6.2% of the zone: 240 (1.50), 244 (1.49), 309 (1.77). At q = (3/4, 1/8, 1/8), which stands for 6.2% of the zone: 257 (1.34), 281 (1.49), 310 (1.56). At q = (7/8, 1/8, 0), which stands for 3.1% of the zone: 282 (1.12), 286 (1.53), 306 (1.04). Here q is in the reciprocal axes of the conventional cell.", "In DFT the crystal is stable at the wavevectors that were calculated, near the volume that zero-point motion gives it, and hasn't been tested elsewhere. The electrons are smeared by 0.25 eV, which can hide an instability that comes from states near the Fermi level. The crystal is stable throughout the zone in the learned potential PET-OMat, on a structure that the potential relaxed and DFT didn't. Left out are defects, melting and other changes of phase, and any anharmonicity beyond the modes' shift with strain. The spins keep their order at 0 K, so what its loss does to the volume, which makes Invar and other magnets shrink, is left out too. In our test the first-order coefficient in plain PBEsol was 12% too low for Ti, and 14% for Cu.", "In PBEsol the crystal relaxed again to a volume 8% smaller than its ground state's. So a difference from a value for the ground state's structure may be partly the structure's."], "on_the_method": {"caveats": ["In PBEsol the crystal relaxed again to a volume 8% smaller than its ground state's. So a difference from a value for the ground state's structure may be partly the structure's.", "The crystal is stable throughout the zone in the learned potential PET-OMat, on a structure that the potential relaxed and DFT didn't. Left out are defects, melting and other changes of phase, and any anharmonicity beyond the modes' shift with strain. The spins keep their order at 0 K, so what its loss does to the volume, which makes Invar and other magnets shrink, is left out too. In our test the first-order coefficient in plain PBEsol was 12% too low for Ti, and 14% for Cu."]}}, "run_times": {"this_calculation": ["PBEsol single point, 61 runs (spin-polarised): from 1 s (1 atom, 9×9×9 k-mesh) to 3.2 min (8 atoms, 7×7×7 k-mesh) on 4 vCPUs, summing to 94 min.", "PBEsol relaxation, 2 runs (1 atom, spin-polarised): 9 s (20×20×20 k-mesh, 8 steps) and 11 s (27×27×27 k-mesh, 4 steps) on 4 vCPUs (Intel Xeon).", "The learned potential PET-OMat, relaxation, and quasi-harmonic phonons in supercells (1-atom unit cell): 19 s on 4 vCPUs (AMD EPYC).", "Together these used 6.3 vCPU-hours."]}}